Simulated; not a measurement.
{"formula": "C13H11Cl3O2S4Zn", "space_group": "P-1", "property": "relaxed structure and formation energy", "method": {"name": "r²SCAN+rVV10", "program": "dft", "known_error": "On molecular and organic crystals with hydrogen in our tests, none with a Hubbard U, it put 14 formation energies 0.1 eV per atom below their measured enthalpies, and made volumes 5% too small, on average. Its competing phases and elements may have used any of our builds. Put on one zero, their energies agreed within 0.13 meV per atom in nine of ten, but about one magnetic run in fifty ended in another state."}, "notes": ["The hull is built from a list of measured and predicted phases of these elements, in the same method. Most of those were relaxed by a learned potential and then loosely by DFT, which in a few left the potential's cell as it was.", "The formation energy leaves out zero-point energy, which matters with so much hydrogen.", "The cohesive energy is relative to free atoms, and not to free molecules.", "An organic compound can lie far above the hull and still keep, since its bonds change only over high barriers.", "The groups are judged by their atoms' distances, and leave out bonds to metals.", "A label such as H1 counts that element's sites, in the structure's order.", "Our list of phases has no other structure of this formula, so none was compared."], "caution": "Some of these results are doubtful; see the notes after them.", "values": {"formation_energy_eV_per_atom": -0.178, "energy_above_hull_meV_per_atom": 246, "cohesive_energy_eV_per_atom": 4.58, "band_gap_eV": 1.84, "gap_is_direct": true, "least_direct_gap_eV": 1.84, "density_g_per_cm3": 1.85, "volume_Å3_per_atom": 13.15, "magnetic_order": "none", "covalent_groups_of_non_metals_per_formula_unit": {"C6H5OS2": 2, "CHCl3": 1}, "dimensions_of_bonding": 0, "is_polar": false, "nearest_neighbours_Å": {"H–C": 1.08, "C–O": 1.29, "C–C": 1.37, "C–S": 1.68, "C–Cl": 1.77, "Zn–O": 1.96}, "neighbours": {"Zn": "2 O at 1.96 and 1.98 Å (105° apart) and 2 S at 2.27 and 2.28 Å [ZnO₂S₂, with angles of 89 to 130°]", "H1, H2, H3, H4, H5, H6, H7, H8, H9, H10 and H11": "1 C at 1.08 to 1.10 Å", "C1, C4, C9 and C10": "2 C at 1.40 to 1.49 Å (120 to 122° apart) and 1 S at 1.69 to 1.73 Å", "C2 and C11": "1 H at 1.09 Å and 2 C at 1.37 to 1.40 Å (C–C–C 125°)", "C3 and C7": "1 H at 1.08 Å, 1 C at 1.37 Å and 1 S at 1.68 Å (C–C–S 123 to 124°)", "C5 and C8": "1 O at 1.29 to 1.30 Å and 2 C at 1.40 to 1.45 Å", "C6 and C12": "3 H at 1.09 to 1.10 Å and 1 C at 1.49 Å", "C13": "1 H at 1.09 Å and 3 Cl (2 at 1.77 and 1 at 1.78 Å)", "O1 and O2": "1 C at 1.29 to 1.30 Å and 1 Zn at 1.96 to 1.98 Å (C–O–Zn 115°)", "S1 and S3": "2 C at 1.68 to 1.69 Å (105° apart)", "S2 and S4": "1 C at 1.72 to 1.73 Å and 1 Zn at 2.27 to 2.28 Å (C–S–Zn 93 to 94°)", "Cl1, Cl2 and Cl3": "1 C at 1.77 to 1.78 Å"}, "lowest_mixture_of_other_formulas": [{"formula": "C", "share_of_atoms": 0.346}, {"formula": "(H3O)Cl", "space_group": "R3m", "share_of_atoms": 0.294, "formation_energy_eV_per_atom": -0.969, "structure_is_from": "the Materials Project"}, {"formula": "CH4", "space_group": "I-43m", "share_of_atoms": 0.184, "formation_energy_eV_per_atom": -0.258, "structure_is_from": "the Materials Project"}, {"formula": "S", "share_of_atoms": 0.103}, {"formula": "ZnCl2", "space_group": "P4_2/nmc", "share_of_atoms": 0.044, "formation_energy_eV_per_atom": -1.424, "structure_is_from": "the Materials Project"}, {"formula": "ZnS", "space_group": "F-43m", "share_of_atoms": 0.029, "formation_energy_eV_per_atom": -0.973, "structure_is_from": "the Materials Project"}], "energy_above_that_mixture_meV_per_atom": 246}, "structure": {"cell": {"a": 8.088, "b": 8.872, "c": 13.657, "alpha": 72.42, "beta": 78.13, "gamma": 75.05}, "sites": [["Zn", "2i", 0.2166, 0.046, 0.2198], ["H", "2i", 0.0185, 0.7263, 0.2274], ["H", "2i", 0.0633, 0.6225, 0.0739], ["H", "2i", 0.0655, 0.3707, 0.5834], ["H", "2i", 0.1884, 0.3634, 0.4604], ["H", "2i", 0.2088, 0.1908, 0.5685], ["H", "2i", 0.2486, 0.7568, 0.7041], ["H", "2i", 0.3499, 0.7065, 0.9993], ["H", "2i", 0.4063, 0.9155, 0.5536], ["H", "2i", 0.3968, 0.7191, 0.1863], ["H", "2i", 0.4378, 0.7715, 0.8678], ["H", "2i", 0.4788, 0.1912, 0.0331], ["C", "2i", 0.0241, 0.7596, 0.4962], ["C", "2i", 0.0272, 0.2638, 0.9246], ["C", "2i", 0.052, 0.2105, 0.8375], ["C", "2i", 0.1121, 0.1829, 0.0119], ["C", "2i", 0.1242, 0.8543, 0.4172], ["C", "2i", 0.1178, 0.2952, 0.5293], ["C", "2i", 0.2155, 0.7819, 0.627], ["C", "2i", 0.2325, 0.0299, 0.0182], ["C", "2i", 0.2615, 0.9098, 0.4401], ["C", "2i", 0.2775, 0.9609, 0.934], ["C", "2i", 0.301, 0.8714, 0.5413], ["C", "2i", 0.4038, 0.8038, 0.9414], ["C", "2i", 0.4531, 0.5948, 0.2245], ["O", "2i", 0.0907, 0.8895, 0.3232], ["O", "2i", 0.3035, 0.952, 0.1015], ["S", "2i", 0.0511, 0.702, 0.6229], ["S", "2i", 0.0695, 0.2695, 0.1143], ["S", "2i", 0.192, 0.0408, 0.8218], ["S", "2i", 0.3801, 0.0268, 0.3411], ["Cl", "2i", 0.3095, 0.4709, 0.2276], ["Cl", "2i", 0.346, 0.4646, 0.8488], ["Cl", "2i", 0.4803, 0.5838, 0.3521]], "relaxed_in": "r²SCAN+rVV10", "before_relaxation": {"source": "a measured one from the Crystallography Open Database", "space_group": "P-1", "cell": {"a": 8.142, "b": 8.924, "c": 13.764, "alpha": 73.4, "beta": 79.14, "gamma": 75.73}, "sites": [["Zn", "2i", 0.2136, 0.0406, 0.2226], ["H", "2i", 0.0094, 0.7212, 0.2135], ["H", "2i", 0.0481, 0.6359, 0.069], ["H", "2i", 0.0802, 0.3573, 0.5801], ["H", "2i", 0.1821, 0.351, 0.4695], ["H", "2i", 0.2067, 0.1958, 0.5632], ["H", "2i", 0.2498, 0.7621, 0.6895], ["H", "2i", 0.3487, 0.7234, 0.991], ["H", "2i", 0.3916, 0.9055, 0.5527], ["H", "2i", 0.3934, 0.7073, 0.1972], ["H", "2i", 0.4215, 0.7854, 0.8735], ["H", "2i", 0.4956, 0.1852, 0.0387], ["C", "2i", 0.0199, 0.7621, 0.4937], ["C", "2i", 0.0297, 0.2661, 0.9286], ["C", "2i", 0.054, 0.2155, 0.8407], ["C", "2i", 0.1123, 0.1828, 0.0156], ["C", "2i", 0.1202, 0.8534, 0.4172], ["C", "2i", 0.1248, 0.29, 0.532], ["C", "2i", 0.2133, 0.781, 0.6247], ["C", "2i", 0.2289, 0.0313, 0.0207], ["C", "2i", 0.2599, 0.906, 0.4408], ["C", "2i", 0.2734, 0.9653, 0.9355], ["C", "2i", 0.2988, 0.8678, 0.5418], ["C", "2i", 0.3978, 0.8086, 0.9408], ["C", "2i", 0.4467, 0.5939, 0.2279], ["O", "2i", 0.0862, 0.889, 0.3237], ["O", "2i", 0.2981, 0.9512, 0.1038], ["S", "2i", 0.0468, 0.7053, 0.6191], ["S", "2i", 0.0683, 0.2655, 0.1196], ["S", "2i", 0.1905, 0.0471, 0.8242], ["S", "2i", 0.3791, 0.0198, 0.3448], ["Cl", "2i", 0.3138, 0.4688, 0.2218], ["Cl", "2i", 0.3534, 0.4561, 0.8431], ["Cl", "2i", 0.4678, 0.5735, 0.3557]]}}, "measured": ["Measured at 110 K: a = 8.142 Å, b = 8.924 Å, c = 13.764 Å, α = 73.40°, β = 79.14° and γ = 75.73° (Bruner et al., Dalton transactions, 2014; COD 7031039). The relaxed volume is 3.0% smaller. In the measured cell, the relaxed fractional coordinates put every atom but H within 0.15 Å of its measured place, and every H within 0.24 Å. A measured place of H is often rough, above all where it was found with X-rays, which hardly see H and put it too near the atom that it is bonded to."], "notes_on_the_results": {"notes": ["DFT reaches this structure both by itself and after a learned potential has taken the relaxation's first steps. No distortion of lower symmetry was looked for, except any that an order of spins or orbitals brings, so the crystal may be unstable against one.", "The strongest bonds, judged by their lengths, form separate ZnH₁₀C₁₂O₂S₄ and CHCl₃ groups, and the shortest contact between those is H–O at 2.07 Å. Between atoms other than H it is C–O at 3.11 Å.", "The formation energy is relative to hcp Zn, H₂ molecules, graphite, O₂ molecules, orthorhombic S₈ and Cl₂ molecules.", "No moments survive from a start with parallel spins.", "The band gap is direct, at the zone-boundary point k = (0, 0.5, 0). Here k is in the reciprocal axes of the conventional cell.", "In our tests on crystals of molecules, so narrow a gap in r²SCAN+rVV10 was typically 25 to 40% narrower than HSE06's, which may itself be too narrow."]}, "run_times": {"relaxation_and_ground_state": ["The learned potential PET-MAD, first guess at the structure, which DFT may not use (68 atoms): 50 s on 4 vCPUs (AMD EPYC).", "r²SCAN+rVV10 single point, 2 runs (68 atoms, spin-polarised): 19 s (12 k-points) and 27 s (18 k-points) on 16 vCPUs (Intel Xeon).", "r²SCAN+rVV10 relaxation, 4 runs (68 atoms): from 37 s (8 k-points, 10 steps) to 90 s (12 k-points, 17 steps) on 16 vCPUs (Intel Xeon), summing to 4.6 min.", "r²SCAN+rVV10 single point with band energies, 3 runs (68 atoms, 18 k-points): from 26 s (bands at 24 k-points) to 55 s (bands at 94 k-points) on 16 vCPUs (Intel Xeon), summing to 1.9 min.", "Together these used 2.0 vCPU-hours."]}}